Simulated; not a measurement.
{"material": "NbSn₂ on Ge(111)", "family": "metallic compounds on silicon and germanium", "design": {"semiconductor": "Ge", "face": "(111)", "contact": "NbSn2"}, "name": "NbSn₂ on Ge(111)", "semiconductor": "Ge", "semiconductor_face": "(111)", "contact": "NbSn2", "contact_structure": "relaxed from COD 1528219", "contact_space_group": "Fddd", "spin": "none, so any magnetic order is left out", "terminating_element": null, "segregated_element": null, "method": "Periodic cells of alternating semiconductor and contact, each with two interfaces and its own orientation of the contact, which takes the strain. The learned potential PET-MAD chose each cell's endings and arrangement. Our DFT code then relaxed all but the semiconductor's middle in r²SCAN (PAW, 480 eV). A barrier joins r²SCAN's Fermi level to the bulk's HSE06 band edges through the electrostatic potential in that middle, with spin–orbit coupling in the valence edge. It and the interface energy are means of the cell's two interfaces. The interface energy is against the bulk semiconductor and the strained contact, whose strain energy is the learned potential's, at the chemical potentials given, which are in the middle of any range that is left free, and against the pure element for any added atoms. That with no reservoir has each cell at the potentials that favour it least, of those that the two crystals allow. A relaxation has settled once its forces are under 0.12 eV/Å and the next step promises under 0.03 eV, or once they are under 0.35 eV/Å and two steps have gained under 0.03 eV.", "check_against_measurements": {"summary": "This method failed its comparison with measurements on such contacts. Against published barriers of 12 compound contacts on Si and Ge, half of them sputtered nitrides and most with one reading, it was 0.30 eV off (root mean square). The difference between two contacts was 0.36 eV off, which is worse than the 0.26 eV of predicting none, and had the right sign in only 7 of 18 pairs that differ by 0.2 eV or more. Three of the nitrides, including the worst miss, had an amorphous layer at the interface, which the calculation lacks, but it fails without them too. SiGe and interface energies are unchecked. So these values are this method's, and aren't known to be a real contact's.", "properties": {}}, "known_limit": "In the comparison with measurements, six of the seven contacts on Ge whose electron barriers were calculated under 0.35 eV measure 0.49 to 0.60 eV. So a low calculated electron barrier on Ge, or a high one for holes, is probably not a real contact's.", "notes": ["every interface is clean and at 0 K; the search lets the outer 3 to 4 Å of each crystal mix, which for a reactive metal can take up most or all of the contact, as that may be only 11 Å thick", "the search is short and can miss the lowest arrangement, and the barriers have no image lowering or band bending", "the k-mesh is shifted to leave out the zone's centre, so states at a band's very edge aren't sampled; a negative barrier means that the Fermi level lies in the band, and its size is rough", "VASP supplied the band edges' small steps from the k-mesh to the true extrema, and the spin–orbit shift"], "caution": "Some of these results are doubtful; see the notes after them.", "electron_barrier_eV": 0.61, "hole_barrier_eV": 0.04, "hse06_band_gap_eV": 0.65, "interface_energy_J_per_m2": 0.82, "interface_energy_with_no_reservoir_J_per_m2": 0.87, "values_are": "means over the cells", "cells_without_a_result": 0, "barrier_standard_error_eV": 0.1, "barrier_standard_error_is": "from the 0.14 eV by which such a contact's cells usually scatter", "chemical_potentials_against_the_elements_eV": {"Ge": 0.0, "Nb": -0.3, "Sn": -0.15}, "cells": [{"contact_face": "(111)", "contact_strains_percent": [6.1, -7.0], "area_angstrom2": 111.6, "formula": "Ge131Nb24Sn52", "electron_barrier_eV": 0.67, "hole_barrier_eV": -0.02, "interface_energy_J_per_m2": 0.82, "rough_electron_barriers_at_the_semiconductors_upper_and_lower_faces_from_the_field_in_its_middle_eV": [0.72, 0.61], "k_mesh": [4, 4, 1], "largest_force_eV_per_angstrom": 0.109, "relaxation_settled": true, "thickest_mixed_layer_angstrom": 0.2, "contact_atoms": 76, "contact_atoms_over_3.6_angstrom_from_the_semiconductors": 52, "structure_from_the_learned_potential": {"lattice_angstrom": [[-2.007, 10.427, 0.0], [-10.033, -3.476, 0.0], [4.549, -0.714, 42.811]], "species": ["Sn", "Sn", "Sn", "Nb", "Nb", "Nb", "Nb", "Sn", "Nb", "Nb", "Sn", "Sn", "Sn", "Sn", "Sn", "Sn", "Ge", "Ge", "Sn", "Sn", "Ge", "Ge", "Ge", "Ge", "Ge", "Ge", "Ge", "Ge", "Ge", "Ge", "Ge", "Ge", "Ge", "Ge", "Ge", "Ge", "Ge", "Ge", "Ge", "Ge", "Ge", "Ge", "Ge", "Ge", "Ge", "Ge", "Ge", "Ge", "Ge", "Ge", "Ge", "Ge", "Ge", "Ge", "Ge", "Ge", "Ge", "Ge", "Ge", "Ge", "Ge", "Ge", "Ge", "Ge", "Ge", "Ge", "Ge", "Ge", "Ge", "Ge", "Ge", "Ge", "Ge", "Ge", "Ge", "Ge", "Ge", "Ge", "Ge", "Ge", "Ge", "Ge", "Ge", "Ge", "Ge", "Ge", "Ge", "Ge", "Ge", "Ge", "Ge", "Ge", "Ge", "Ge", "Ge", "Ge", "Ge", "Ge", "Ge", "Ge", "Ge", "Ge", "Ge", "Ge", "Ge", "Ge", "Ge", "Ge", "Ge", "Ge", "Ge", "Ge", "Ge", "Ge", "Ge", "Ge", "Ge", "Ge", "Ge", "Ge", "Ge", "Ge", "Ge", "Ge", "Ge", "Ge", "Ge", "Ge", "Ge", "Ge", "Ge", "Ge", "Ge", "Ge", "Ge", "Ge", "Ge", "Ge", "Ge", "Ge", "Ge", "Ge", "Ge", "Ge", "Ge", "Ge", "Ge", "Ge", "Ge", "Sn", "Sn", "Sn", "Sn", "Sn", "Sn", "Sn", "Nb", "Nb", "Sn", "Sn", "Sn", "Nb", "Nb", "Nb", "Nb", "Sn", "Sn", "Nb", "Nb", "Sn", "Sn", "Sn", "Sn", "Sn", "Sn", "Sn", "Sn", "Sn", "Sn", "Sn", "Sn", "Nb", "Nb", "Sn", "Sn", "Nb", "Nb", "Nb", "Nb", "Sn", "Sn", "Nb", "Nb", "Sn", "Sn", "Sn", "Sn", "Sn", "Sn", "Sn", "Sn", "Sn", "Sn", "Sn", "Sn", "Nb", "Nb"], "cartesian_positions_angstrom": [[-5.778, 3.226, -16.948], [-10.762, 1.515, -17.157], [-11.135, 6.844, -16.73], [-3.637, 1.034, -16.701], [-1.185, 1.996, -16.732], [-8.674, -0.616, -16.666], [-6.184, 0.355, -16.476], [-6.251, 8.438, -16.189], [-10.325, 4.098, -15.64], [-5.201, 5.771, -15.38], [-3.286, 3.616, -15.306], [-3.124, 7.663, -15.396], [-7.768, 5.076, -15.167], [-8.244, 1.983, -14.959], [-1.919, -0.011, -14.569], [-6.9, -1.66, -14.45], [-4.621, 1.251, -14.303], [-10.016, 6.27, -14.165], [-1.422, 5.508, -14.08], [-10.118, -0.803, -14.199], [-5.921, 5.808, -12.497], [-8.015, 2.254, -12.14], [-4.119, 2.238, -12.03], [-4.004, 9.42, -11.984], [-6.101, -1.225, -11.91], [-10.02, 5.805, -11.759], [-2.02, 5.795, -11.593], [-10.024, -1.112, -11.637], [-6.06, 3.568, -11.312], [-4.103, 7.016, -11.231], [-7.874, 6.869, -11.17], [-9.948, 3.436, -11.052], [-4.079, -0.026, -11.076], [-2.111, 3.42, -10.988], [-12.039, 6.964, -10.956], [-7.983, 0.059, -10.981], [-6.017, 3.503, -8.761], [-4.031, 6.988, -8.709], [-7.962, 6.918, -8.675], [-9.984, 3.471, -8.593], [-4.04, -0.019, -8.607], [-2.065, 3.447, -8.548], [-12.031, 6.947, -8.525], [-8.006, 0.02, -8.545], [-4.056, 4.672, -7.809], [-2.0, 8.081, -7.795], [-7.984, 4.628, -7.789], [-6.006, 1.213, -7.793], [-6.011, 8.102, -7.779], [-7.968, -2.332, -7.797], [-10.053, 1.146, -7.781], [-2.033, 1.131, -7.761], [-8.027, -2.317, -5.325], [-10.033, 1.158, -5.325], [-6.02, 8.11, -5.325], [-6.02, 1.158, -5.325], [-8.027, 4.634, -5.325], [-2.007, 8.11, -5.325], [-2.007, 1.158, -5.325], [-4.013, 4.634, -5.325], [-6.02, -1.158, -4.506], [-8.027, 2.317, -4.506], [-4.013, 9.268, -4.506], [-4.013, 2.317, -4.506], [-6.02, 5.793, -4.506], [-10.033, 5.793, -4.506], [-10.033, -1.158, -4.506], [-2.007, 5.793, -4.506], [-6.02, -1.158, -2.048], [-8.027, 2.317, -2.048], [-4.013, 9.268, -2.048], [-4.013, 2.317, -2.048], [-6.02, 5.793, -2.048], [-10.033, 5.793, -2.048], [-10.033, -1.158, -2.048], [-2.007, 5.793, -2.048], [-4.013, 0.0, -1.229], [-6.02, 3.476, -1.229], [-2.007, 10.427, -1.229], [-2.007, 3.476, -1.229], [-4.013, 6.951, -1.229], [-8.027, 6.951, -1.229], [-8.027, 0.0, -1.229], [-10.033, 3.476, -1.229], [-4.013, 0.0, 1.229], [-6.02, 3.476, 1.229], [-2.007, 10.427, 1.229], [-2.007, 3.476, 1.229], [-4.013, 6.951, 1.229], [-8.027, 6.951, 1.229], [-8.027, 0.0, 1.229], [-10.033, 3.476, 1.229], [-2.007, 1.158, 2.048], [-4.013, 4.634, 2.048], [-8.027, -2.317, 2.048], [-10.033, 1.158, 2.048], [-2.007, 8.11, 2.048], [-6.02, 8.11, 2.048], [-6.02, 1.158, 2.048], [-8.027, 4.634, 2.048], [-2.007, 1.158, 4.506], [-4.013, 4.634, 4.506], [-8.027, -2.317, 4.506], [-10.033, 1.158, 4.506], [-2.007, 8.11, 4.506], [-6.02, 8.11, 4.506], [-6.02, 1.158, 4.506], [-8.027, 4.634, 4.506], [-10.033, -1.158, 5.325], [-2.007, 5.793, 5.325], [-6.02, -1.158, 5.325], [-8.027, 2.317, 5.325], [-10.033, 5.793, 5.325], [-4.013, 9.268, 5.325], [-4.013, 2.317, 5.325], [-6.02, 5.793, 5.325], [-6.014, -1.158, 7.77], [-10.056, -1.219, 7.779], [-10.034, 5.771, 7.772], [-4.042, 2.363, 7.782], [-3.987, 9.214, 7.795], [-6.02, 5.806, 7.801], [-1.976, 5.843, 7.8], [-8.078, 2.346, 7.805], [-8.058, -0.014, 8.515], [-3.977, 0.022, 8.516], [-2.0, 3.511, 8.544], [-8.057, 6.946, 8.584], [-12.02, 6.883, 8.665], [-6.074, 3.502, 8.659], [-3.996, 6.906, 8.721], [-10.039, 3.526, 8.774], [-8.081, -0.058, 10.94], [-3.979, 0.025, 10.942], [-1.962, 3.526, 10.988], [-8.096, 6.927, 11.032], [-6.17, 3.55, 11.15], [-11.975, 6.785, 11.164], [-3.942, 6.86, 11.25], [-10.027, 3.633, 11.331], [-6.066, 1.135, 11.648], [-6.035, 8.098, 11.638], [-1.903, 1.177, 11.683], [-9.97, 1.215, 11.854], [-4.04, 4.429, 11.991], [-8.05, -2.299, 11.995], [-8.004, 4.832, 12.378], [-2.086, 8.064, 12.453], [-6.794, 8.166, 13.925], [-6.041, 0.296, 14.089], [-1.33, 1.813, 14.138], [-9.459, 1.32, 14.461], [-4.201, 3.219, 14.519], [-7.93, -2.304, 14.785], [-10.044, 4.256, 15.03], [-5.028, 6.099, 15.119], [-7.83, 6.006, 15.17], [-2.814, 7.808, 15.233], [-2.93, -0.619, 15.307], [-2.027, 5.032, 16.22], [-7.035, 3.314, 16.198], [-9.998, -0.712, 16.443], [-7.528, 0.311, 16.496], [-4.98, 1.156, 16.583], [-2.529, 2.082, 16.633], [-2.223, 10.293, 16.708], [-5.485, -1.887, 16.905], [-6.551, 5.877, 17.704], [-1.534, 7.582, 17.676], [-4.468, 3.783, 17.955], [-9.447, 1.992, 17.89], [-9.324, 5.768, 17.832], [-4.332, 7.615, 17.853], [-8.266, -1.632, 18.643], [-3.236, 0.12, 18.729], [-6.333, 0.937, 19.16], [-1.253, 2.672, 19.165], [-7.224, 3.884, 19.879], [-2.222, 5.619, 19.899], [-7.102, 7.727, 19.954], [-2.093, 9.459, 19.921], [-5.021, 5.645, 20.097], [-10.042, 3.864, 20.061], [-9.182, 1.164, 21.086], [-4.137, 2.926, 21.136], [-7.063, -1.004, 21.286], [-2.032, 0.726, 21.348], [-4.566, -0.062, 21.351], [-9.588, -1.803, 21.327], [-4.453, 8.196, 21.549], [-9.49, 6.44, 21.482], [-8.63, 3.745, 22.492], [-3.598, 5.496, 22.559], [-6.542, 1.652, 22.626], [-1.491, 3.387, 22.722], [-11.409, 3.71, 22.725], [-6.438, 5.528, 22.681], [-2.342, 10.135, 23.536], [-7.302, 8.433, 23.464], [-8.379, -1.218, 23.933], [-3.33, 0.594, 24.022], [-9.311, 1.809, 24.754], [-4.277, 3.504, 24.654], [-9.303, 5.556, 24.674], [-4.119, 7.416, 24.752], [-7.1, 3.539, 24.813], [-2.058, 5.225, 24.984]]}, "structure_relaxed_in_r2scan": {"lattice_angstrom": [[-2.007, 10.427, 0.0], [-10.033, -3.476, 0.0], [4.503, -0.692, 42.814]], "species": ["Sn", "Sn", "Sn", "Nb", "Nb", "Nb", "Nb", "Sn", "Nb", "Nb", "Sn", "Sn", "Sn", "Sn", "Sn", "Sn", "Ge", "Ge", "Sn", "Sn", "Ge", "Ge", "Ge", "Ge", "Ge", "Ge", "Ge", "Ge", "Ge", "Ge", "Ge", "Ge", "Ge", "Ge", "Ge", "Ge", "Ge", "Ge", "Ge", "Ge", "Ge", "Ge", "Ge", "Ge", "Ge", "Ge", "Ge", "Ge", "Ge", "Ge", "Ge", "Ge", "Ge", "Ge", "Ge", "Ge", "Ge", "Ge", "Ge", "Ge", "Ge", "Ge", "Ge", "Ge", "Ge", "Ge", "Ge", "Ge", "Ge", "Ge", "Ge", "Ge", "Ge", "Ge", "Ge", "Ge", "Ge", "Ge", "Ge", "Ge", "Ge", "Ge", "Ge", "Ge", "Ge", "Ge", "Ge", "Ge", "Ge", "Ge", "Ge", "Ge", "Ge", "Ge", "Ge", "Ge", "Ge", "Ge", "Ge", "Ge", "Ge", "Ge", "Ge", "Ge", "Ge", "Ge", "Ge", "Ge", "Ge", "Ge", "Ge", "Ge", "Ge", "Ge", "Ge", "Ge", "Ge", "Ge", "Ge", "Ge", "Ge", "Ge", "Ge", "Ge", "Ge", "Ge", "Ge", "Ge", "Ge", "Ge", "Ge", "Ge", "Ge", "Ge", "Ge", "Ge", "Ge", "Ge", "Ge", "Ge", "Ge", "Ge", "Ge", "Ge", "Ge", "Ge", "Ge", "Ge", "Ge", "Sn", "Sn", "Sn", "Sn", "Sn", "Sn", "Sn", "Nb", "Nb", "Sn", "Sn", "Sn", "Nb", "Nb", "Nb", "Nb", "Sn", "Sn", "Nb", "Nb", "Sn", "Sn", "Sn", "Sn", "Sn", "Sn", "Sn", "Sn", "Sn", "Sn", "Sn", "Sn", "Nb", "Nb", "Sn", "Sn", "Nb", "Nb", "Nb", "Nb", "Sn", "Sn", "Nb", "Nb", "Sn", "Sn", "Sn", "Sn", "Sn", "Sn", "Sn", "Sn", "Sn", "Sn", "Sn", "Sn", "Nb", "Nb"], "cartesian_positions_angstrom": [[-5.808, 3.17, -16.95], [-10.69, 1.482, -17.077], [-11.072, 6.843, -16.704], [-3.586, 0.954, -16.682], [-1.128, 1.952, -16.731], [-8.616, -0.619, -16.633], [-6.132, 0.343, -16.483], [-6.244, 8.371, -16.139], [-10.299, 4.099, -15.533], [-5.091, 5.725, -15.327], [-3.207, 3.548, -15.4], [-3.152, 7.846, -15.404], [-7.69, 5.007, -15.19], [-8.185, 1.918, -14.914], [-1.899, 0.038, -14.459], [-6.817, -1.614, -14.398], [-4.592, 1.265, -14.284], [-9.891, 6.333, -14.165], [-1.801, 5.653, -14.107], [-10.121, -0.88, -14.21], [-5.913, 5.848, -12.451], [-8.03, 2.258, -12.114], [-4.141, 2.221, -11.979], [-4.017, 9.416, -11.913], [-6.101, -1.222, -11.854], [-10.027, 5.799, -11.762], [-2.057, 5.781, -11.557], [-10.021, -1.102, -11.632], [-6.072, 3.584, -11.299], [-4.116, 7.016, -11.156], [-7.883, 6.865, -11.147], [-9.975, 3.423, -11.076], [-4.082, -0.03, -11.027], [-2.119, 3.402, -11.006], [-12.041, 6.971, -10.959], [-7.988, 0.067, -10.968], [-6.032, 3.504, -8.749], [-4.037, 6.999, -8.656], [-7.987, 6.917, -8.656], [-10.0, 3.474, -8.602], [-4.056, -0.019, -8.573], [-2.074, 3.444, -8.555], [-12.032, 6.957, -8.524], [-8.021, 0.028, -8.536], [-4.06, 4.666, -7.812], [-2.001, 8.094, -7.794], [-8.001, 4.625, -7.788], [-6.02, 1.215, -7.786], [-6.031, 8.101, -7.768], [-7.984, -2.319, -7.795], [-10.066, 1.149, -7.786], [-2.035, 1.134, -7.761], [-8.027, -2.317, -5.325], [-10.033, 1.158, -5.325], [-6.02, 8.11, -5.325], [-6.02, 1.158, -5.325], [-8.027, 4.634, -5.325], [-2.007, 8.11, -5.325], [-2.007, 1.158, -5.325], [-4.013, 4.634, -5.325], [-6.02, -1.158, -4.506], [-8.027, 2.317, -4.506], [-4.013, 9.268, -4.506], [-4.013, 2.317, -4.506], [-6.02, 5.793, -4.506], [-10.033, 5.793, -4.506], [-10.033, -1.158, -4.506], [-2.007, 5.793, -4.506], [-6.02, -1.158, -2.048], [-8.027, 2.317, -2.048], [-4.013, 9.268, -2.048], [-4.013, 2.317, -2.048], [-6.02, 5.793, -2.048], [-10.033, 5.793, -2.048], [-10.033, -1.158, -2.048], [-2.007, 5.793, -2.048], [-4.013, 0.0, -1.229], [-6.02, 3.476, -1.229], [-2.007, 10.427, -1.229], [-2.007, 3.476, -1.229], [-4.013, 6.951, -1.229], [-8.027, 6.951, -1.229], [-8.027, 0.0, -1.229], [-10.033, 3.476, -1.229], [-4.013, 0.0, 1.229], [-6.02, 3.476, 1.229], [-2.007, 10.427, 1.229], [-2.007, 3.476, 1.229], [-4.013, 6.951, 1.229], [-8.027, 6.951, 1.229], [-8.027, 0.0, 1.229], [-10.033, 3.476, 1.229], [-2.007, 1.158, 2.048], [-4.013, 4.634, 2.048], [-8.027, -2.317, 2.048], [-10.033, 1.158, 2.048], [-2.007, 8.11, 2.048], [-6.02, 8.11, 2.048], [-6.02, 1.158, 2.048], [-8.027, 4.634, 2.048], [-2.007, 1.158, 4.506], [-4.013, 4.634, 4.506], [-8.027, -2.317, 4.506], [-10.033, 1.158, 4.506], [-2.007, 8.11, 4.506], [-6.02, 8.11, 4.506], [-6.02, 1.158, 4.506], [-8.027, 4.634, 4.506], [-10.033, -1.158, 5.325], [-2.007, 5.793, 5.325], [-6.02, -1.158, 5.325], [-8.027, 2.317, 5.325], [-10.033, 5.793, 5.325], [-4.013, 9.268, 5.325], [-4.013, 2.317, 5.325], [-6.02, 5.793, 5.325], [-6.003, -1.161, 7.769], [-10.043, -1.216, 7.772], [-10.023, 5.77, 7.765], [-4.027, 2.35, 7.782], [-3.98, 9.215, 7.799], [-6.013, 5.792, 7.804], [-1.963, 5.835, 7.797], [-8.063, 2.33, 7.801], [-8.044, -0.024, 8.507], [-3.966, 0.014, 8.516], [-1.985, 3.506, 8.524], [-8.044, 6.944, 8.573], [-12.008, 6.889, 8.64], [-6.059, 3.481, 8.634], [-3.984, 6.896, 8.697], [-10.018, 3.522, 8.75], [-8.063, -0.066, 10.93], [-3.978, 0.011, 10.948], [-1.933, 3.512, 10.962], [-8.07, 6.912, 11.02], [-6.156, 3.541, 11.116], [-11.958, 6.8, 11.128], [-3.928, 6.851, 11.24], [-9.996, 3.637, 11.292], [-6.054, 1.135, 11.627], [-6.009, 8.089, 11.632], [-1.897, 1.163, 11.651], [-9.954, 1.224, 11.803], [-4.013, 4.416, 11.918], [-8.025, -2.306, 11.96], [-7.967, 4.816, 12.361], [-2.048, 8.084, 12.392], [-6.775, 8.141, 13.914], [-6.027, 0.285, 14.072], [-1.283, 1.832, 14.102], [-9.454, 1.289, 14.411], [-4.198, 3.231, 14.45], [-7.952, -2.3, 14.755], [-10.108, 4.289, 15.018], [-5.04, 6.094, 15.157], [-7.873, 5.97, 15.132], [-2.877, 7.868, 15.148], [-2.988, -0.551, 15.28], [-2.023, 5.074, 16.167], [-7.044, 3.31, 16.02], [-10.001, -0.714, 16.433], [-7.557, 0.334, 16.476], [-5.019, 1.2, 16.566], [-2.539, 2.118, 16.616], [-2.217, 10.327, 16.72], [-5.504, -1.843, 16.887], [-6.567, 5.916, 17.678], [-1.568, 7.619, 17.645], [-4.506, 3.796, 17.942], [-9.437, 2.052, 17.853], [-9.308, 5.672, 17.803], [-4.357, 7.621, 17.864], [-8.304, -1.515, 18.662], [-3.278, 0.167, 18.733], [-6.326, 0.971, 19.169], [-1.306, 2.677, 19.178], [-7.226, 3.9, 19.874], [-2.236, 5.646, 19.899], [-7.101, 7.739, 19.943], [-2.128, 9.477, 19.872], [-5.026, 5.632, 20.111], [-10.042, 3.842, 20.082], [-9.193, 1.154, 21.1], [-4.148, 2.925, 21.166], [-7.06, -1.012, 21.276], [-2.046, 0.726, 21.354], [-4.573, -0.057, 21.372], [-9.59, -1.802, 21.315], [-4.452, 8.199, 21.573], [-9.48, 6.442, 21.464], [-8.627, 3.759, 22.489], [-3.594, 5.495, 22.567], [-6.551, 1.629, 22.691], [-1.446, 3.385, 22.771], [-11.408, 3.716, 22.767], [-6.437, 5.537, 22.747], [-2.373, 10.137, 23.534], [-7.273, 8.39, 23.483], [-8.334, -1.346, 23.902], [-3.374, 0.612, 24.052], [-9.354, 1.924, 24.794], [-4.277, 3.498, 24.665], [-9.283, 5.566, 24.664], [-4.134, 7.41, 24.786], [-7.085, 3.526, 24.909], [-2.062, 5.225, 25.014]]}}, {"contact_face": "(111)", "contact_strains_percent": [6.1, -7.0], "area_angstrom2": 111.6, "formula": "Ge117Nb17Sn39", "electron_barrier_eV": 0.55, "hole_barrier_eV": 0.11, "interface_energy_J_per_m2": 0.83, "rough_electron_barriers_at_the_semiconductors_upper_and_lower_faces_from_the_field_in_its_middle_eV": [0.47, 0.62], "k_mesh": [4, 4, 1], "largest_force_eV_per_angstrom": 0.101, "relaxation_settled": true, "thickest_mixed_layer_angstrom": 1.6, "contact_atoms": 56, "contact_atoms_over_3.6_angstrom_from_the_semiconductors": 30, "structure_from_the_learned_potential": {"lattice_angstrom": [[-2.007, 10.427, 0.0], [-10.033, -3.476, 0.0], [-4.57, 0.14, 35.805]], "species": ["Sn", "Sn", "Sn", "Sn", "Nb", "Nb", "Nb", "Nb", "Ge", "Nb", "Nb", "Sn", "Sn", "Sn", "Sn", "Ge", "Sn", "Sn", "Ge", "Sn", "Ge", "Ge", "Ge", "Ge", "Ge", "Ge", "Ge", "Ge", "Ge", "Ge", "Ge", "Ge", "Ge", "Ge", "Ge", "Ge", "Ge", "Ge", "Ge", "Ge", "Ge", "Ge", "Ge", "Ge", "Ge", "Ge", "Ge", "Ge", "Ge", "Ge", "Ge", "Ge", "Ge", "Ge", "Ge", "Ge", "Ge", "Ge", "Ge", "Ge", "Ge", "Ge", "Ge", "Ge", "Ge", "Ge", "Ge", "Ge", "Ge", "Ge", "Ge", "Ge", "Ge", "Ge", "Ge", "Ge", "Ge", "Ge", "Ge", "Ge", "Ge", "Ge", "Ge", "Ge", "Ge", "Ge", "Ge", "Ge", "Ge", "Ge", "Ge", "Ge", "Ge", "Ge", "Ge", "Ge", "Ge", "Ge", "Ge", "Ge", "Ge", "Ge", "Ge", "Ge", "Ge", "Ge", "Ge", "Ge", "Ge", "Ge", "Ge", "Ge", "Ge", "Ge", "Ge", "Ge", "Ge", "Ge", "Ge", "Ge", "Ge", "Ge", "Ge", "Ge", "Ge", "Ge", "Ge", "Ge", "Ge", "Ge", "Ge", "Ge", "Ge", "Ge", "Nb", "Sn", "Sn", "Sn", "Sn", "Sn", "Sn", "Sn", "Sn", "Sn", "Sn", "Sn", "Nb", "Sn", "Nb", "Sn", "Sn", "Nb", "Nb", "Nb", "Nb", "Sn", "Sn", "Nb", "Nb", "Sn", "Sn", "Sn", "Sn", "Sn", "Sn", "Sn", "Sn", "Sn", "Sn", "Sn", "Sn", "Nb", "Nb"], "cartesian_positions_angstrom": [[-6.768, -0.495, -14.286], [-1.782, 1.14, -14.045], [-8.459, 4.594, -13.684], [-3.366, 6.273, -13.539], [-1.268, 4.103, -13.647], [-8.845, 1.575, -13.558], [-3.806, 3.296, -13.491], [-6.277, 2.295, -13.337], [-9.431, -1.082, -12.704], [-9.448, 7.518, -12.538], [-4.145, 9.076, -12.49], [-11.324, 5.33, -12.398], [-6.735, 8.085, -12.26], [-4.122, 0.743, -11.71], [-7.203, -0.017, -11.306], [-7.958, 3.029, -11.319], [-10.756, 2.621, -11.418], [-5.456, 4.439, -11.238], [-0.529, 0.442, -11.088], [-2.065, 3.102, -11.105], [-8.014, 5.924, -10.943], [-4.266, 7.029, -10.928], [-4.024, 0.082, -8.855], [-7.94, 0.034, -8.672], [-5.965, 3.512, -8.689], [-10.09, 3.376, -8.752], [-10.055, -3.417, -8.668], [-8.026, 6.827, -8.608], [-4.019, 6.974, -8.501], [-2.012, 3.446, -8.504], [-6.069, 8.171, -7.844], [-8.004, -2.314, -7.838], [-5.958, 1.197, -7.802], [-1.974, 8.144, -7.824], [-9.997, 1.12, -7.794], [-8.045, 4.528, -7.78], [-2.049, 1.114, -7.761], [-4.013, 4.646, -7.732], [-8.027, -2.317, -5.325], [-10.033, 1.158, -5.325], [-6.02, 8.11, -5.325], [-6.02, 1.158, -5.325], [-8.027, 4.634, -5.325], [-2.007, 8.11, -5.325], [-2.007, 1.158, -5.325], [-4.013, 4.634, -5.325], [-6.02, -1.158, -4.506], [-8.027, 2.317, -4.506], [-4.013, 9.268, -4.506], [-4.013, 2.317, -4.506], [-6.02, 5.793, -4.506], [-10.033, 5.793, -4.506], [-10.033, -1.158, -4.506], [-2.007, 5.793, -4.506], [-6.02, -1.158, -2.048], [-8.027, 2.317, -2.048], [-4.013, 9.268, -2.048], [-4.013, 2.317, -2.048], [-6.02, 5.793, -2.048], [-10.033, 5.793, -2.048], [-10.033, -1.158, -2.048], [-2.007, 5.793, -2.048], [-4.013, 0.0, -1.229], [-6.02, 3.476, -1.229], [-2.007, 10.427, -1.229], [-2.007, 3.476, -1.229], [-4.013, 6.951, -1.229], [-8.027, 6.951, -1.229], [-8.027, 0.0, -1.229], [-10.033, 3.476, -1.229], [-4.013, 0.0, 1.229], [-6.02, 3.476, 1.229], [-2.007, 10.427, 1.229], [-2.007, 3.476, 1.229], [-4.013, 6.951, 1.229], [-8.027, 6.951, 1.229], [-8.027, 0.0, 1.229], [-10.033, 3.476, 1.229], [-2.007, 1.158, 2.048], [-4.013, 4.634, 2.048], [-8.027, -2.317, 2.048], [-10.033, 1.158, 2.048], [-2.007, 8.11, 2.048], [-6.02, 8.11, 2.048], [-6.02, 1.158, 2.048], [-8.027, 4.634, 2.048], [-2.007, 1.158, 4.506], [-4.013, 4.634, 4.506], [-8.027, -2.317, 4.506], [-10.033, 1.158, 4.506], [-2.007, 8.11, 4.506], [-6.02, 8.11, 4.506], [-6.02, 1.158, 4.506], [-8.027, 4.634, 4.506], [-10.033, -1.158, 5.325], [-2.007, 5.793, 5.325], [-6.02, -1.158, 5.325], [-8.027, 2.317, 5.325], [-10.033, 5.793, 5.325], [-4.013, 9.268, 5.325], [-4.013, 2.317, 5.325], [-6.02, 5.793, 5.325], [-10.067, 5.769, 7.76], [-6.054, -1.137, 7.774], [-8.002, 2.33, 7.775], [-10.051, -1.131, 7.796], [-2.015, 5.774, 7.793], [-5.977, 5.781, 7.798], [-4.04, 9.251, 7.804], [-4.009, 2.327, 7.814], [-8.039, 6.935, 8.479], [-10.028, 3.451, 8.559], [-0.018, 0.011, 8.568], [-4.054, -0.002, 8.62], [-8.044, 0.033, 8.628], [-6.014, 3.476, 8.68], [-3.986, 6.942, 8.708], [-2.01, 3.486, 8.713], [-8.016, 6.894, 10.901], [-10.011, 3.474, 10.988], [-12.023, 6.925, 11.013], [-8.018, 0.05, 11.096], [-4.108, 0.039, 11.088], [-6.051, 3.506, 11.174], [-2.001, 3.495, 11.231], [-4.008, 6.937, 11.233], [-8.0, -2.325, 11.807], [-2.011, 1.082, 11.831], [-6.132, 8.122, 11.895], [-1.921, 8.136, 11.936], [-8.085, 4.634, 12.039], [-9.987, 1.234, 12.056], [-6.074, 1.214, 12.094], [-4.054, 4.575, 12.173], [-8.195, 6.759, 13.664], [-10.5, 4.952, 14.207], [-5.41, 6.876, 14.229], [-2.685, 0.507, 14.333], [-8.076, -1.405, 14.359], [-9.56, 2.16, 14.685], [-3.933, 3.382, 14.702], [-6.281, 1.132, 14.887], [-0.995, 2.983, 15.261], [-5.262, -1.693, 15.768], [-7.424, 4.842, 15.829], [-2.213, 10.316, 16.045], [-9.49, 6.88, 16.172], [-2.424, 6.603, 16.183], [-4.442, 8.69, 16.163], [-8.343, -0.815, 17.348], [-3.387, 0.973, 17.322], [-10.488, 1.385, 17.429], [-5.487, 3.119, 17.181], [-2.946, 3.941, 17.421], [-7.968, 2.169, 17.231], [-5.11, 6.058, 17.537], [-9.996, 4.341, 17.653], [-10.9, 7.02, 18.643], [-5.933, 8.775, 18.492], [-0.976, 2.145, 18.657], [-6.016, 0.502, 18.689], [-8.074, 6.94, 18.769], [-3.108, 8.748, 18.832], [-7.248, 4.083, 19.496], [-2.146, 5.907, 19.623], [-9.124, 1.565, 20.096], [-4.225, 3.346, 19.931], [-8.219, -1.397, 20.715], [-3.247, 0.345, 20.636], [-10.324, 5.155, 20.893], [-5.319, 6.874, 20.705], [-0.433, 0.36, 20.967], [-5.419, -1.444, 20.875]]}, "structure_relaxed_in_r2scan": {"lattice_angstrom": [[-2.007, 10.427, 0.0], [-10.033, -3.476, 0.0], [-4.566, 0.116, 35.764]], "species": ["Sn", "Sn", "Sn", "Sn", "Nb", "Nb", "Nb", "Nb", "Ge", "Nb", "Nb", "Sn", "Sn", "Sn", "Sn", "Ge", "Sn", "Sn", "Ge", "Sn", "Ge", "Ge", "Ge", "Ge", "Ge", "Ge", "Ge", "Ge", "Ge", "Ge", "Ge", "Ge", "Ge", "Ge", "Ge", "Ge", "Ge", "Ge", "Ge", "Ge", "Ge", "Ge", "Ge", "Ge", "Ge", "Ge", "Ge", "Ge", "Ge", "Ge", "Ge", "Ge", "Ge", "Ge", "Ge", "Ge", "Ge", "Ge", "Ge", "Ge", "Ge", "Ge", "Ge", "Ge", "Ge", "Ge", "Ge", "Ge", "Ge", "Ge", "Ge", "Ge", "Ge", "Ge", "Ge", "Ge", "Ge", "Ge", "Ge", "Ge", "Ge", "Ge", "Ge", "Ge", "Ge", "Ge", "Ge", "Ge", "Ge", "Ge", "Ge", "Ge", "Ge", "Ge", "Ge", "Ge", "Ge", "Ge", "Ge", "Ge", "Ge", "Ge", "Ge", "Ge", "Ge", "Ge", "Ge", "Ge", "Ge", "Ge", "Ge", "Ge", "Ge", "Ge", "Ge", "Ge", "Ge", "Ge", "Ge", "Ge", "Ge", "Ge", "Ge", "Ge", "Ge", "Ge", "Ge", "Ge", "Ge", "Ge", "Ge", "Ge", "Ge", "Ge", "Nb", "Sn", "Sn", "Sn", "Sn", "Sn", "Sn", "Sn", "Sn", "Sn", "Sn", "Sn", "Nb", "Sn", "Nb", "Sn", "Sn", "Nb", "Nb", "Nb", "Nb", "Sn", "Sn", "Nb", "Nb", "Sn", "Sn", "Sn", "Sn", "Sn", "Sn", "Sn", "Sn", "Sn", "Sn", "Sn", "Sn", "Nb", "Nb"], "cartesian_positions_angstrom": [[-6.732, -0.444, -14.225], [-1.778, 1.194, -14.049], [-8.479, 4.637, -13.652], [-3.372, 6.285, -13.503], [-1.288, 4.149, -13.613], [-8.85, 1.59, -13.495], [-3.82, 3.269, -13.472], [-6.308, 2.342, -13.332], [-9.467, -1.104, -12.726], [-9.438, 7.544, -12.502], [-4.177, 9.13, -12.44], [-11.344, 5.356, -12.366], [-6.71, 8.057, -12.266], [-4.212, 0.769, -11.717], [-7.268, 0.048, -11.28], [-7.963, 3.119, -11.248], [-10.769, 2.675, -11.343], [-5.424, 4.453, -11.207], [-0.583, 0.489, -11.051], [-2.038, 3.069, -11.09], [-8.013, 5.927, -10.926], [-4.1, 7.119, -10.902], [-4.025, 0.083, -8.846], [-7.947, 0.046, -8.631], [-5.969, 3.519, -8.669], [-10.105, 3.368, -8.686], [-10.059, -3.394, -8.654], [-8.046, 6.808, -8.58], [-4.018, 6.962, -8.466], [-2.011, 3.452, -8.486], [-6.077, 8.165, -7.865], [-8.004, -2.307, -7.837], [-5.954, 1.196, -7.8], [-1.984, 8.164, -7.822], [-10.005, 1.116, -7.772], [-8.047, 4.521, -7.772], [-2.051, 1.12, -7.759], [-4.013, 4.638, -7.727], [-8.027, -2.317, -5.325], [-10.033, 1.158, -5.325], [-6.02, 8.11, -5.325], [-6.02, 1.158, -5.325], [-8.027, 4.634, -5.325], [-2.007, 8.11, -5.325], [-2.007, 1.158, -5.325], [-4.013, 4.634, -5.325], [-6.02, -1.158, -4.506], [-8.027, 2.317, -4.506], [-4.013, 9.268, -4.506], [-4.013, 2.317, -4.506], [-6.02, 5.793, -4.506], [-10.033, 5.793, -4.506], [-10.033, -1.158, -4.506], [-2.007, 5.793, -4.506], [-6.02, -1.158, -2.048], [-8.027, 2.317, -2.048], [-4.013, 9.268, -2.048], [-4.013, 2.317, -2.048], [-6.02, 5.793, -2.048], [-10.033, 5.793, -2.048], [-10.033, -1.158, -2.048], [-2.007, 5.793, -2.048], [-4.013, 0.0, -1.229], [-6.02, 3.476, -1.229], [-2.007, 10.427, -1.229], [-2.007, 3.476, -1.229], [-4.013, 6.951, -1.229], [-8.027, 6.951, -1.229], [-8.027, 0.0, -1.229], [-10.033, 3.476, -1.229], [-4.013, 0.0, 1.229], [-6.02, 3.476, 1.229], [-2.007, 10.427, 1.229], [-2.007, 3.476, 1.229], [-4.013, 6.951, 1.229], [-8.027, 6.951, 1.229], [-8.027, 0.0, 1.229], [-10.033, 3.476, 1.229], [-2.007, 1.158, 2.048], [-4.013, 4.634, 2.048], [-8.027, -2.317, 2.048], [-10.033, 1.158, 2.048], [-2.007, 8.11, 2.048], [-6.02, 8.11, 2.048], [-6.02, 1.158, 2.048], [-8.027, 4.634, 2.048], [-2.007, 1.158, 4.506], [-4.013, 4.634, 4.506], [-8.027, -2.317, 4.506], [-10.033, 1.158, 4.506], [-2.007, 8.11, 4.506], [-6.02, 8.11, 4.506], [-6.02, 1.158, 4.506], [-8.027, 4.634, 4.506], [-10.033, -1.158, 5.325], [-2.007, 5.793, 5.325], [-6.02, -1.158, 5.325], [-8.027, 2.317, 5.325], [-10.033, 5.793, 5.325], [-4.013, 9.268, 5.325], [-4.013, 2.317, 5.325], [-6.02, 5.793, 5.325], [-10.072, 5.763, 7.755], [-6.05, -1.131, 7.78], [-8.0, 2.331, 7.775], [-10.046, -1.131, 7.793], [-2.009, 5.773, 7.792], [-5.973, 5.776, 7.795], [-4.035, 9.256, 7.811], [-4.012, 2.336, 7.818], [-8.038, 6.931, 8.437], [-10.021, 3.448, 8.556], [-0.012, 0.016, 8.554], [-4.049, 0.007, 8.609], [-8.045, 0.034, 8.624], [-6.02, 3.479, 8.682], [-3.979, 6.938, 8.689], [-2.003, 3.482, 8.696], [-7.958, 6.854, 10.852], [-10.015, 3.45, 10.985], [-11.998, 6.928, 10.987], [-8.002, 0.028, 11.095], [-4.091, 0.032, 11.075], [-6.056, 3.489, 11.178], [-1.994, 3.504, 11.212], [-3.994, 6.932, 11.215], [-7.938, -2.357, 11.746], [-1.984, 1.098, 11.777], [-6.106, 8.112, 11.846], [-1.92, 8.139, 11.889], [-8.097, 4.616, 12.028], [-9.978, 1.205, 12.044], [-6.061, 1.197, 12.078], [-4.049, 4.559, 12.142], [-8.181, 6.796, 13.591], [-10.496, 5.029, 14.119], [-5.453, 6.972, 14.231], [-2.58, 0.448, 14.268], [-8.11, -1.428, 14.316], [-9.598, 2.24, 14.657], [-3.964, 3.344, 14.666], [-6.307, 1.084, 14.856], [-1.04, 2.998, 15.242], [-5.299, -1.657, 15.815], [-7.395, 4.796, 15.755], [-2.166, 10.271, 16.04], [-9.459, 6.857, 16.124], [-2.415, 6.603, 16.161], [-4.435, 8.695, 16.16], [-8.317, -0.829, 17.32], [-3.387, 0.988, 17.266], [-10.494, 1.384, 17.387], [-5.493, 3.136, 17.158], [-2.95, 3.952, 17.397], [-7.963, 2.182, 17.198], [-5.132, 6.053, 17.529], [-9.972, 4.333, 17.616], [-10.893, 7.022, 18.623], [-5.935, 8.798, 18.486], [-0.999, 2.163, 18.655], [-6.021, 0.533, 18.692], [-8.078, 6.985, 18.762], [-3.115, 8.755, 18.855], [-7.238, 4.103, 19.479], [-2.165, 5.921, 19.595], [-9.138, 1.564, 20.06], [-4.196, 3.338, 19.927], [-8.207, -1.4, 20.667], [-3.251, 0.362, 20.632], [-10.322, 5.139, 20.854], [-5.338, 6.856, 20.69], [-0.441, 0.385, 20.949], [-5.433, -1.427, 20.899]]}}], "notes_on_the_results": {"notes": ["at hole barriers under 0.02 eV the Fermi level is inside r²SCAN's own valence band, whose holes may hold the barrier up", "in 1 of its 2 cells the two crystals have mixed, so the interface isn't abrupt: the barrier there is that of the mixed layer found, and not of the contact's own crystal and face, and the interface energy includes the heat of that reaction, as far as this thin cell and short search let it go", "the search could add or remove atoms at the chemical potentials given, as if from a reservoir, and the interface energy includes what that gained; had the two crystals been their only source, with pure elements left over, the same cells would give 0.87 J/m², or less if those elements reacted in turn"]}, "run_times": ["structure search with the learned potential PET-MAD, 3 runs (173 to 215 atoms): 608 to 1,086 s each on 16 vCPUs (AMD EPYC).", "r²SCAN relaxation in our DFT code, 2 runs (173 to 207 atoms): 196 to 266 s each on 60 vCPUs (AMD EPYC).", "r²SCAN single point in our DFT code (207 atoms): 2,374 s on 60 vCPUs (Intel Xeon).", "r²SCAN single point in our DFT code (173 atoms): 262 s on 60 vCPUs (AMD EPYC)."]}